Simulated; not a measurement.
{"formula": "SeO2", "space_group": "P4_2/mbc", "property": "vacancy", "of": {"defect": "Se vacancy", "charge": 0}, "method": {"name": "r²SCAN+rVV10 supercell, relaxed in a fixed cell", "program": "dft", "known_error": "In 25 pure metals the vacancy's energy was 0.3 eV from the measured one on average and up to 1.1 eV off, and five vacancies other than O's in compounds with a gap were 0.2 to 1.1 eV too low; no alloy or metallic compound was checked, and of magnetic compounds only two oxides, whose O vacancies were 0.3 and 0.9 eV too high."}, "notes": ["It is in a supercell of 96 atoms that repeats every 11.7 Å.", "In the compound the chemical potential of Se is at most its element's, and wherever it is lower, the vacancy costs less by as much.", "Only the neutral defect was calculated, though in a crystal with a gap a charged one may cost less.", "The remaining notes are on the crystal's structure and ground state.", "The gap in r²SCAN+rVV10 is typically 20 to 30% too narrow, by our tests."], "caution": "Some of these results are doubtful; see the notes after them.", "structure": {"cell": {"a": 8.283, "c": 5.065}, "sites": [["Se", "8h", 0.1352, 0.207, 0], ["O", "8g", 0.3622, 0.8622, 0.25], ["O", "8h", 0.0586, 0.8278, 0]], "relaxed_in": "r²SCAN+rVV10", "starting_structure": "a measured one from the Crystallography Open Database"}, "values": {"formation_energy_with_its_atom_put_in_its_element_eV": 4.42, "element_as": "trigonal Se (space group P3_121)", "change_of_net_moment_muB": 0.0}, "ground_state": {"method": "r²SCAN+rVV10", "program": "dft", "energy_above_hull_meV_per_atom": 0, "magnetic_order": "none"}, "notes_on_the_results": {"notes": ["With no atom moved, it would take 10.80 eV in a run without spin, and perhaps far less with spin.", "Relaxing moves the nearest atoms: 3 O by between 1.18 Å inwards and 0.04 Å outwards. That counts only the distance from the site, and the whole move is up to 1.58 Å. The distances that shorten by 0.4 Å or more, to under 3.6 Å, are 1 O–O from 2.59 to 1.37 Å, 1 O–O from 2.59 to 1.49 Å, 2 O–Se from 4.18 to 2.84 Å and 1 O–O from 4.34 to 2.75 Å.", "The crystal's gap in r²SCAN+rVV10 is 4.03 eV, and the vacancy leaves 2.0 electrons in it, about 0.4 eV above the valence band. Its empty levels lie down to about 0.2 eV under the conduction band.", "A learned potential (PET-OMat) gave DFT its first guess. It also pushed the atoms around this vacancy to look for other minima, and the lowest that it reached in that way led DFT to the form that counts. Such a search can miss a still lower one. From the undistorted crystal, DFT reached the same energy. Two further starting structures for DFT had a new bond between two of the vacancy's anions. Those gave no clearly lower form. Also relaxed: the same site from a starting structure with bonded anions, 1.28 eV higher (its largest move is O's 1.89 Å, its shortest new contact is O–O at 1.47 Å and its highest filled level lies about 0.6 eV above the valence band)."]}, "run_times": {"this_property": ["The learned potential PET-OMat, relaxations of a supercell with a vacancy (95 atoms, 1 defect position): 3.8 min on 16 vCPUs (AMD EPYC).", "r²SCAN+rVV10 relaxation in a fixed cell, 5 runs (9 k-points): from 1.7 min (95 atoms, 8 steps) to 5.9 min (95 atoms, 19 steps) on 16 vCPUs, summing to 16 min.", "r²SCAN+rVV10 single point, 10 runs (95 atoms): from 54 s (9 k-points) to 2.2 min (9 k-points, spin-polarised) on 16 vCPUs (AMD EPYC), summing to 13 min.", "r²SCAN+rVV10 single point, 2 runs (24 atoms): 15 s (36 k-points) and 21 s (64 k-points) on 4 vCPUs (AMD EPYC).", "Together these used 8.9 vCPU-hours.", "Its runs, timed or not, include those on the perfect crystal, but not any shared ones behind its element's energy."]}}